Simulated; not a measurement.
{"formula": "C6H7O2P", "space_group": "Pna2_1", "property": "effective masses", "method": {"name": "r²SCAN+rVV10 without spin–orbit coupling or phonons, as the bare bands' conductivity masses, averaged over each edge's carriers at 300 K", "program": "The DFT code and BoltzTraP2 26.3.1"}, "notes": ["A carrier's mass is the harmonic mean over directions.", "The distance to the next band is the least at one k-point, among the states within 0.1 eV of the edge.", "Values are capped at 50 mₑ. A heavier mass is only rough, and the interpolation's noise can make it far too light.", "Coordinates of k are in the reciprocal axes of the conventional cell.", "The remaining notes are on the crystal's structure and ground state.", "In a crystal of molecules, the gap in r²SCAN+rVV10 was typically 35 to 45% narrower than by G₀W₀ in our tests."], "caution": "Some of these results are doubtful; see the notes after them.", "values": {"electron_mass_mₑ": 2.8, "electron_masses_by_direction_mₑ": {"along c": 1.9, "along b": 2.0, "along a": 33}, "electron_density_of_states_mass_mₑ": 5.3, "effective_density_of_conduction_states_at_300_K_per_cm3": 3.1e+20, "conduction_bottom_at": "near k = (0.47, 0.5, 0.13)", "distance_to_the_next_conduction_band_eV": 0.0, "hole_mass_mₑ": 4.2, "hole_masses_by_direction_mₑ": {"along b": 1.6, "along a": 11, "along c": "over 50"}, "hole_density_of_states_mass_mₑ": 12, "effective_density_of_valence_states_at_300_K_per_cm3": 1e+21, "valence_top_at": "near k = (0, 0.4, 0)", "distance_to_the_next_valence_band_eV": 0.0}, "structure": {"cell": {"a": 7.548, "b": 5.393, "c": 14.938}, "sites": [["C", "4a", 0.0709, 0.2117, 0], ["C", "4a", 0.1189, 0.1856, 0.0893], ["C", "4a", 0.1189, 0.0301, 0.9379], ["C", "4a", 0.2151, 0.9792, 0.1167], ["C", "4a", 0.2105, 0.8188, 0.9663], ["C", "4a", 0.241, 0.2943, 0.5555], ["H", "4a", 0.0687, 0.0908, 0.2988], ["H", "4a", -0.0015, 0.3741, 0.978], ["H", "4a", 0.0835, 0.3285, 0.137], ["H", "4a", 0.1549, 0.5526, 0.2804], ["H", "4a", 0.1675, 0.1327, 0.5774], ["H", "4a", 0.256, 0.1751, 0.4185], ["H", "4a", 0.2409, 0.463, 0.6856], ["P", "4a", 0.0672, 0.0747, 0.8223], ["O", "4a", 0.0172, 0.3399, 0.8052], ["O", "4a", 0.2756, 0.4726, 0.2654]], "relaxed_in": "r²SCAN+rVV10", "starting_structure": "a measured one from the Crystallography Open Database"}, "ground_state": {"method": "r²SCAN+rVV10", "program": "dft", "energy_above_hull_meV_per_atom": 138, "magnetic_order": "none"}, "notes_on_the_results": {"notes": ["Holes, whose edge lies at a point near k = (0, 0.4, 0): 1.63 mₑ along b, 10.8 along a and 430 along c, with a harmonic mean of 4.23. Their density-of-states mass, with all bands and valleys, is 12.0 mₑ. Two bands meet at the edge, to within 5 meV.", "The remaining notes are on the crystal's structure and ground state.", "Its volume ends 7% smaller than in the measured structure from which it began. The calculation leaves out thermal and zero-point expansion."], "on_the_method": {"known_error": "We have no test on crystals of molecules or on bands as narrow as its holes', whose masses depend strongly on the functional, and whose real carriers often hop as small polarons."}}, "run_times": {"this_property": ["r²SCAN+rVV10 single point with band energies, 7 runs (64 atoms, 18 k-points): from 10 s (bands at 2 k-points) to 2.8 min (bands at 320 k-points) on 16 vCPUs, summing to 9.8 min.", "BoltzTraP2, band interpolation and Boltzmann transport (64 atoms, 12 bands, 615 irreducible k-points): 9 s on 4 vCPUs (AMD EPYC).", "Together these used 2.6 vCPU-hours."]}}